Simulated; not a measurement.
{"property": "capture of carriers at a defect's level", "host": "α-Al₂O₃", "formula": "Al2O3", "space_group": "R-3c", "defect": "Hf on a site of Al next to Zr on a site of Al", "symbol": "Hf_Al–Zr_Al", "level": "(-2/-3)", "method": "Every value is calculated by DFT, and not measured, in our plane-wave PAW DFT code. Each is under its method's name: the screened hybrid HSE06; DD-r²SCAN, which is r²SCAN with a share of 1/ε∞ = 0.322 of unscreened exact exchange; the middle-range hybrid HISS; or plain r²SCAN, whose gap is too narrow. The cell has 190 sites, on r²SCAN's lattice, with one mean-value k-point and smooth cutoffs centred on 510 eV (HSE06 and HISS) and 540 eV (DD-r²SCAN and r²SCAN). Each charge's start came from a search of many sites, shapes and spins in r²SCAN and HSE06, on an earlier build. HSE06 relaxed those starts. To find two states that a downhill path joins, one charge's structure is then given the other charge and relaxed. Each method relaxed both states at those spins, and followed each along the line through the minima, with closed shells kept unpolarised. Lower electronic states were searched for at both minima's structures, and not at the other points. The points take a looser SCF tolerance than the default, which moved a test's energy by under 0.2 meV. Where the carrier leaves its orbital on the defect, the difference of the two curves is extended as a straight line. Levels have Kumagai and Oba's correction (Phys. Rev. B 89, 195205), and count from that method's own band edges. The ions beyond the cell are added, as a second vibration that a point charge displaces, to the relaxation energies, Huang–Rhys factors, light, barriers and cross-sections. Cross-sections follow Alkauskas, Yan and Van de Walle (Phys. Rev. B 90, 075202), on each method's anharmonic curves. All take HSE06's electron–phonon coupling with the bands within 26 meV of the edge, uncorrected for the cell's charge, and a point charge's Sommerfeld factor at HSE06's harmonic mean mass. That analysis is by our own code. There is no spin–orbit coupling, dispersion term, vibrational entropy or narrowing of the gap by vibrations.", "lab_check": {"result": "This kind missed most of the marks that were set before it was compared with measurements. Only its levels passed. The figures are HSE06's, mostly for Si, Ge and GaN, and no gate oxide or silicon nitride was checked.", "levels": "Passed in HSE06 and DD-r²SCAN, and missed in the other two. 55 of 57 were found, and missed by 0.13 eV on average (10% of the gap), and by up to 0.67. DD-r²SCAN's missed by 0.13, HISS's by 0.18 and r²SCAN's by 0.28. Differences within a host missed by 0.14 eV, which is 90% of their mean size, though those over 0.2 eV had the right sign in 93% of pairs. The only three in oxides (Ga₂O₃ and ZnO) were all about 0.4 eV too shallow (34 to 71% of their depth). HSE06's gaps of GaN and AlN are 8% too narrow, and the other hybrids' 5 to 16% too wide. Oxides' gaps may be further off.", "relaxation_energies": "Missed. 20 were too large by 0.17 eV on average (53% of the measured mean), as an offset and not a factor, and the other hybrids' were larger still. In GaN about 0.07 eV of that comes from how the measured ones are defined. Changes within a host were good to 28%, and those over 0.1 eV had the right sign in 96% of pairs. Ten phonon energies were 37% too low, largely as they leave out the ions beyond the cell.", "light": "Missed. All 16 energies were too low, by 0.45 eV on average (17%; DD-r²SCAN's missed by 12% and HISS's by 11%) and by up to 1.3 in ZnO, though changes over 0.2 eV within a host all had the right sign. Ten widths in GaN were within 11% on average, but their order was unreliable.", "cross_sections": "Missed badly. 30 of 44 got a value. The 16 that release under three times their relaxation energy were off by a median factor of 10, and by up to 10⁵. The other 14 were off by a median factor of about 6,000, and by up to 10¹⁰ or more, nearly all too low, as were all 7 at attractive centres.", "barriers": "Missed. The cross-sections' own had a value for only 11, which missed by 0.02 eV on average, or as much as their size. Of the 16 classical barriers on the curves, 8 were under 0.1 eV, and the rest were 0.12 to 2.3 eV. So a high barrier or a small cross-section here doesn't show that the real capture is slow."}, "known_error": "A random sample, of 69 levels of 25 defects, was repeated in HSE06 in a cell about twice as large, at one k-point. In gaps over 2 eV the levels moved by 0.3% of the gap on average, the relaxation energies by 1.5% of their mean and the barriers by 5% of theirs. In narrower gaps those were 1.3%, 7% and 27%, the last mostly in a few cases. Cross-sections typically moved under twofold, but at worst by over 10⁵ (in Ge). By the later, fuller set of those repeats, about one in nine distances between the minima, and one in seven Huang–Rhys factors, moved by 10% or more. Searching 26 crossings in all coordinates changed their barriers by about 20% of their mean, and lowered 5 by over 0.1 eV. In a small cell, VASP's HSE06 repeated 172 sums of the two relaxation energies to 0.3% of their mean in the wider gaps, and to 0.5% in the narrower. In one more it ended in another electronic state, and was 55% higher. A barrier that rests on an extended curve is rough. Searching 61 defects again, with three times the random moves, found a lower state at 7 of their 183 stable charges (4%).", "definitions": "Q is the mass-weighted distance along the straight line from the higher charge's minimum (x = 0) to the lower's (x = 1). A charge's relaxation energy is its energy at the other's structure above its own minimum. Its phonon energy is from the cell's curvature along Q about that minimum, and its Huang–Rhys factor counts the phonons in its relaxation. A barrier on the curves is the least classical energy at which the two states meet, with the carrier at its band's edge. Tunnelling or a crossing off the line can make a real activation energy far lower, and a repulsive centre's field adds to it. Marcus's is (released − λ)²/4λ, for the mean relaxation energy λ, where the two are within twofold. A capture is inverted if it releases more than the final charge's relaxation energy. Light's energies are vertical ones, between the level and that band's edge. They're given where they lie in the gap and both charges keep the carrier on the defect, and don't show that it glows. A width is at half height, for a Gaussian. It takes one vibration along the line for all those in the cell, and so is narrower than they would give wherever soft and stiff ones both take part. A cross-section is for direct capture by many phonons alone, into one final structure, and is the coefficient over √(3kT/m), with the density-of-states mass. It leaves out capture through excited or hydrogen-like states, other vibrations, Auger capture and light, so a real one can be far larger. The carrier is taken to be in its band, though many oxides trap holes by themselves. A host's atom between the sites, with an empty site beside it, has sometimes just swung aside by about 1 Å, with its bonds whole. A small v is a vacancy.", "notes_with_values_in_HSE06_unless_they_name_another_method": ["Some of these results are doubtful; see the notes after them."], "band_gap_eV": {"HSE06": 8.11, "DD-r²SCAN": 10.15, "HISS": 9.45, "r²SCAN": 7.15}, "level_above_valence_band_eV": {"HSE06": 7.61, "DD-r²SCAN": 8.63, "HISS": 8.26, "r²SCAN": 6.83}, "distance_between_the_minima_u½Å": {"HSE06": 1.96, "DD-r²SCAN": 1.68, "HISS": 1.64, "r²SCAN": 2.13}, "longest_move_of_an_atom_Å": {"HSE06": 0.17, "DD-r²SCAN": 0.13, "HISS": 0.13, "r²SCAN": 0.2}, "part_of_each_relaxation_energy_from_ions_beyond_the_cell_eV": 0.39, "states": [{"charge": -2, "net_spin_μB": 0, "structure_in_HSE06": "One Hf lies 0.36 Å from a 6-fold site of Al, with 6 O at 1.99 to 2.35 Å. One Zr lies 0.30 Å from a 6-fold site of Al, with 6 O at 2.09 to 2.26 Å and 1 Al at 2.64 Å. Those two atoms are 2.86 Å apart. Of the host's other atoms, these have drawn apart: Al–O from 1.97 to 2.62 Å.", "relaxation_energy_eV": {"HSE06": 1.04, "DD-r²SCAN": 1.07, "HISS": 1.06, "r²SCAN": 1.05}, "phonon_energy_meV": {"HSE06": 37, "DD-r²SCAN": 44, "HISS": 45, "r²SCAN": 34}, "Huang_Rhys_factor": {"HSE06": 21.0, "DD-r²SCAN": 19.0, "HISS": 18.0, "r²SCAN": 23.0}}, {"charge": -3, "net_spin_μB": 1, "structure_in_HSE06": "One Hf lies 0.34 Å from a 6-fold site of Al, with 6 O at 1.99 to 2.35 Å. One Zr lies 0.37 Å from a 6-fold site of Al, with 6 O at 2.16 to 2.30 Å, 3 Al at 2.57 to 2.80 Å and 1 Hf at 2.80 Å. Those two atoms are 2.80 Å apart. Of the host's other atoms, these have drawn apart: Al–O from 1.97 to 2.60 Å, Al–O from 1.97 to 2.78 Å and Al–O from 1.97 to 2.73 Å.", "relaxation_energy_eV": {"HSE06": 1.07, "DD-r²SCAN": 1.08, "HISS": 1.07, "r²SCAN": 1.08}, "phonon_energy_meV": {"HSE06": 39, "DD-r²SCAN": 46, "HISS": 47, "r²SCAN": 37}, "Huang_Rhys_factor": {"HSE06": 21.0, "DD-r²SCAN": 19.0, "HISS": 18.0, "r²SCAN": 22.0}}], "electron_capture": {"reaction": "Hf_Al–Zr_Al(-2) + e⁻ → Hf_Al–Zr_Al(-3)", "centre": "repulsive", "energy_released_eV": {"HSE06": 0.51, "DD-r²SCAN": 1.52, "HISS": 1.19, "r²SCAN": 0.32}, "barrier_on_the_curves_eV": {"HSE06": 0.07, "DD-r²SCAN": 0.05, "HISS": 0.0}, "Marcus's_barrier_eV": {"HSE06": 0.07, "DD-r²SCAN": 0.05, "HISS": 0.0, "r²SCAN": 0.13}, "emitted_light_eV": {"DD-r²SCAN": 0.44, "HISS": 0.11}, "absorbed_light_that_frees_the_carrier_eV": {"HSE06": 1.55, "DD-r²SCAN": 2.59, "HISS": 2.24, "r²SCAN": 1.37}, "direct_multiphonon_cross_section_at_300_K_cm²": {"HSE06": 5.4e-20, "DD-r²SCAN": 1.8e-19, "HISS": 4.1e-19, "r²SCAN": 7.2e-21}, "its_range_among_the_hybrids_in_decades": 0.9, "in_HSE06": {"coupling_eV_per_u½Å": 0.025, "coupling_taken_at": "Hf_Al–Zr_Al(-3)", "Sommerfeld_factor_at_300_K": 0.00023, "coefficient_at_300_K_cm³_per_s": 1e-12, "cross_section_cm²": {"150 K": 3e-21, "450 K": 2.2e-19}, "its_activation_energy_near_300_K_eV": 0.1}}, "hole_capture": {"reaction": "Hf_Al–Zr_Al(-3) + h⁺ → Hf_Al–Zr_Al(-2)", "centre": "attractive", "energy_released_eV": {"HSE06": 7.61, "DD-r²SCAN": 8.63, "HISS": 8.26, "r²SCAN": 6.83}, "barrier_on_the_curves_eV": {"HSE06": "over 2.5", "DD-r²SCAN": "over 2.5", "HISS": "over 2.5", "r²SCAN": "over 2.5"}, "Marcus's_barrier_eV": {"HSE06": "over 2.5", "DD-r²SCAN": "over 2.5", "HISS": "over 2.5", "r²SCAN": "over 2.5"}, "emitted_light_eV": {"HSE06": 6.57, "DD-r²SCAN": 7.56, "HISS": 7.2, "r²SCAN": 5.78}, "its_width_at_0_K_eV": {"HSE06": 0.61, "DD-r²SCAN": 0.64, "HISS": 0.63, "r²SCAN": 0.6}, "absorbed_light_that_frees_the_carrier_eV": {"DD-r²SCAN": 9.71, "HISS": 9.33}, "doubts_on_the_cross_section": "In HSE06 the capture releases over three times its relaxation energy, where one vibration gives far too little, and other routes usually take over. An attractive centre often captures much faster through its hydrogen-like states.", "direct_multiphonon_cross_section_at_300_K_cm²": {"HSE06": "under 1e-24", "DD-r²SCAN": "under 1e-24", "HISS": "under 1e-24", "r²SCAN": "under 1e-24"}, "in_HSE06": {"coupling_eV_per_u½Å": 0.018, "coupling_taken_at": "Hf_Al–Zr_Al(-2)", "Sommerfeld_factor_at_300_K": 46.0}}, "agreement_between_methods": {"the_level_lies": {"in the gap's upper half": "HSE06, DD-r²SCAN, HISS and r²SCAN"}, "the_lower_barrier_on_the_curves_is": {"the electron's": "HSE06, DD-r²SCAN, HISS and r²SCAN"}, "the_electron's_capture_is": {"not inverted": "HSE06 and r²SCAN", "inverted": "DD-r²SCAN and HISS"}, "the_hole's_capture_is": {"inverted": "HSE06, DD-r²SCAN, HISS and r²SCAN"}, "range_of_λ_among_the_hybrids_as_percent_of_its_mean": 2}, "atoms_in_HSE06": {"orbital_that_takes_the_carrier": "By Löwdin's projections at x = 0.5 and one k-point, which can make like atoms differ, it has 67% on Zr1 (mostly d) and 6% on Hf1 (mostly d), and 0% on the half of the atoms that is furthest from the defect.", "bonds_and_near_distances_that_change_most_Å_from_-2_to_-3": ["Al1–O6 1.987 → 2.089", "O5–Zr1 2.136 → 2.222", "O1–Al1 2.252 → 2.334", "O3–Zr1 2.090 → 2.165", "Al3–O3 1.948 → 1.889", "O6–Al4 1.840 → 1.783"], "columns": "atom | place at x = 0, in Å from the defect's middle | move to x = 1, in Å | moments at x = 0 and 1, in μB", "nearest_atoms": ["Hf1 | 0.01 -1.14 -0.86 | 0.03 0.03 -0.05 | 0.00 0.03", "Zr1 | -0.01 1.14 0.86 | 0.02 -0.02 -0.09 | 0.00 0.58", "O1 | -1.42 0.21 -0.55 | -0.03 -0.06 0.03 | 0.00 0.01", "O2 | 1.96 -1.51 -0.24 | 0.01 -0.02 -0.01 | 0.00 0.01", "O3 | 1.26 -0.01 2.07 | 0.05 -0.03 -0.01 | 0.00 0.05", "O4 | -1.00 -2.87 -0.20 | 0.00 0.01 0.00 | 0.00 -0.01", "O5 | -1.86 1.19 1.93 | -0.02 0.00 0.01 | 0.00 0.03", "O6 | -0.68 2.72 -0.41 | -0.08 0.08 0.01 | 0.00 0.05", "O7 | 1.87 1.50 -0.15 | 0.11 0.02 0.10 | 0.00 0.03", "O8 | 0.78 -0.05 -2.57 | 0.01 -0.01 -0.08 | 0.00 0.00", "O9 | -1.48 -1.44 -2.53 | 0.00 0.00 -0.01 | 0.00 0.00", "O10 | 0.84 2.94 1.92 | -0.02 0.00 0.01 | 0.00 0.01", "O11 | 0.82 -2.65 -2.47 | 0.01 -0.01 -0.01 | 0.00 0.00", "Al1 | 0.03 1.44 -1.76 | 0.00 0.00 -0.02 | 0.00 0.05", "Al2 | -0.02 -1.29 2.10 | 0.00 0.04 -0.16 | 0.00 0.05", "Al3 | 2.58 0.02 0.64 | -0.01 -0.01 0.02 | 0.00 0.03", "Al4 | -2.38 2.71 -1.14 | -0.02 0.01 0.02 | 0.00 0.01"]}, "curves_in_HSE06": {"columns": "x | Q in u½Å | the cell's energy in eV above its own minimum, of Hf_Al–Zr_Al(-2) | of Hf_Al–Zr_Al(-3). Brackets mark a point that the curve leaves out, as one charge's electrons are changing their state there or before it, and a dash one that wasn't obtained.", "points": ["-2.02 | -3.95 | 2.618 | –", "-1.50 | -2.93 | 1.410 | –", "-0.98 | -1.93 | 0.602 | (2.263)", "-0.47 | -0.92 | 0.138 | 1.404", "0.00 | 0.00 | 0.000 | 0.671", "0.25 | 0.49 | 0.039 | 0.383", "0.50 | 0.98 | 0.159 | 0.173", "0.75 | 1.47 | 0.360 | 0.044", "1.00 | 1.96 | 0.645 | 0.000", "1.45 | 2.84 | 1.373 | 0.146", "1.90 | 3.73 | 2.411 | 0.608", "2.36 | 4.63 | 3.772 | 1.406", "2.84 | 5.56 | 5.532 | 2.604"]}, "host_crystal": {"primitive_cell_Å": ["-4.7596 0.0000 0.0000", "2.3798 -4.1219 0.0000", "-2.3798 1.3740 4.3321"], "supercell_matrix": [[-2, -3, -1], [0, 2, -1], [3, 0, -1]], "nearest_image_Å": 12.7, "means_over_directions_in_r²SCAN": {"optical_permittivity": 3.1, "static_permittivity": 10.1, "mean_longitudinal_optical_phonon_meV": 108}, "masses_of_one_band_and_valley_in_HSE06": {"electron": {"density_of_states": 0.38, "harmonic_mean": 0.38}, "hole": {"density_of_states": 2.1, "harmonic_mean": 0.9}}}, "notes_on_the_results": {"notes_with_values_in_HSE06_unless_they_name_another_method": ["This Hf_Al–Zr_Al(-2) lies 0.37 eV above the lowest that was found at that charge, and so is metastable. The level between the two charges' lowest states is at 7.98 eV from the valence band's edge."]}, "run_times": ["HSE06 relaxation and search for lower electronic states in our DFT code, 4 runs (190 atoms): 24 to 73 s each on one H100.", "HSE06 in our DFT code: both charges' relaxations, the points of both curves, and the searches for lower electronic states (190 atoms): 176 s on one H100.", "HSE06 relaxation of the perfect supercell, and band edges in the primitive cell, in our DFT code (190 atoms): 22 s on one H200.", "HSE06 electron–phonon couplings with the band edges in our DFT code (190 atoms): 120 s on one H100.", "DD-r²SCAN in our DFT code: both charges' relaxations, the points of both curves, and the searches for lower electronic states (190 atoms): 269 s on one H100.", "DD-r²SCAN relaxation of the perfect supercell, and band edges in the primitive cell, in our DFT code (190 atoms): 14 s on one H200.", "HISS in our DFT code: both charges' relaxations, the points of both curves, and the searches for lower electronic states (190 atoms): 271 s on one H100.", "HISS relaxation of the perfect supercell, and band edges in the primitive cell, in our DFT code (190 atoms): 28 s on one H200.", "r²SCAN in our DFT code: both charges' relaxations, the points of both curves, and the searches for lower electronic states (190 atoms): 884 s on 32 vCPUs (Intel Xeon 6975P-C).", "r²SCAN relaxation of the perfect supercell, and band edges in the primitive cell, in our DFT code (190 atoms): 12 s on 32 vCPUs (AMD EPYC)."]}